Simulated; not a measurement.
{"formula": "Sr2FeO3F", "space_group": "P4/nmm", "property": "vacancy", "of": {"defect": "O vacancy", "site": ["O", "4f", 0.75, 0.25, 0.2544], "charge": 0}, "method": {"name": "r²SCAN+U (U = 2.5 eV on Fe) supercell, relaxed in a fixed cell", "program": "dft", "known_error": ""}, "notes": ["It is in an antiferromagnetic supercell of 112 atoms that repeats every 10.9 Å.", "With a U, the energy of elemental O has a shift that is fitted to measured formation enthalpies.", "In the compound the chemical potential of O is at most its element's, and wherever it is lower, the vacancy costs less by as much.", "Only the neutral defect was calculated, though in a crystal with a gap a charged one may cost less.", "An element's sites are numbered in the order in which the structure lists them.", "The remaining notes are on the crystal's structure and ground state.", "In our tests on oxides, the gap in r²SCAN with a U missed measured ones by 0.5 eV on average, and was about as often too wide as too narrow.", "r²SCAN+U can choose the wrong magnetic order, or give one to a crystal that really has none."], "values": {"formation_energy_with_its_atom_put_in_its_element_eV": 4.44, "element_as": "O₂'s fitted energy", "change_of_net_moment_muB": 0.0}, "structure": {"origin_choice": 2, "cell": {"a": 3.865, "c": 13.154}, "sites": [["Sr", "2c", 0.25, 0.25, 0.1045], ["Sr", "2c", 0.25, 0.25, 0.3771], ["Fe", "2c", 0.25, 0.25, 0.7719], ["O", "2c", 0.25, 0.25, 0.9174], ["O", "4f", 0.75, 0.25, 0.2544], ["F", "2c", 0.25, 0.25, 0.5658]], "relaxed_in": "r²SCAN+U (U = 2.5 eV on Fe)", "starting_structure": "a measured one from the Crystallography Open Database"}, "ground_state": {"method": "r²SCAN+U", "program": "dft", "energy_above_hull_meV_per_atom": 3, "magnetic_order": "antiferromagnetic"}, "notes_on_the_results": {"notes": ["Of the sites that DFT relaxed, the cheapest is O2.", "Relaxing moves the nearest atoms: 2 Fe by 0.06 Å outwards. The distances that shorten by 0.4 Å or more, to under 3.6 Å, are 1 F–F from 3.86 to 3.30 Å and 1 F–F from 3.86 to 3.45 Å.", "The crystal's gap in r²SCAN+U is 2.79 eV, and the vacancy leaves 2.0 electrons in it, about 0.9 eV above the valence band. Further filled levels lie up to about 0.2 eV above the valence band.", "Taken as a simple anion's, the vacancy frees two electrons. A U can hold them on single atoms, so relaxations were started with them on chosen atoms, and with none chosen. In the lowest, they go mainly to 2 Fe at 2.0 Å from the empty site. The moment within those atoms' spheres is 3.2 μB, against 3.8 in the crystal. Every start ended in that state. Other placements may be lower.", "A learned potential (PET-OMat) gave DFT its first guesses. It also pushed the atoms around this vacancy to look for other minima, and the lowest that it reached in that way led DFT to the same energy as another starting structure. Also relaxed: O1, 0.92 eV higher (its largest move is Sr's 0.11 Å and its highest filled level lies about 1.9 eV above the valence band)."]}, "run_times": {"this_property": ["The learned potential PET-OMat, relaxations of a supercell with a vacancy (111 atoms, 2 defect positions): 49 s on 16 vCPUs (Intel Xeon).", "r²SCAN+U relaxation in a fixed cell, 10 runs (4 k-points, spin-polarised): from 63 s to 4.8 min (both of those: 111 atoms, 6 steps) on 16 vCPUs (AMD EPYC), summing to 29 min.", "r²SCAN+U single point (28 atoms, 16 k-points, spin-polarised): 18 s on 4 vCPUs (AMD EPYC).", "r²SCAN+U single point, 3 runs (spin-polarised): from 16 s (28 atoms, 72 k-points) to 4.2 min (111 atoms, 18 k-points) on 16 vCPUs (AMD EPYC), summing to 7.7 min.", "Together these used 10 vCPU-hours.", "Its runs, timed or not, include those on the perfect crystal, but not any shared ones behind its element's energy."]}}